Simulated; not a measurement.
{"formula": "Nb2RuAl3", "space_group": "P6_3/mmc", "property": "Mössbauer parameters", "of": {"nucleus": "99Ru"}, "method": {"name": "r²SCAN", "program": "dft", "known_error": "In our tests its isomer shifts missed 11 measured ones by 0.06 mm/s on average, of a range of 1.9."}, "notes": ["The parameters are for atoms at rest. Velocities are for the γ ray of 89.4 keV. The coupling is eQVzz, for the excited level's tabulated quadrupole moment Q of +231 mb (Stone, IAEA, INDC(NDS)-0833, 2021).", "The isomer shift is against Ru metal, from the density at the nucleus by a straight line that is fitted to the measured shifts of 11 sites. Four of those are complex ions, which we calculated in salts of our own choice. We haven't compared this nucleus's calculated couplings with measured ones."], "structure": {"cell": {"a": 5.174, "c": 7.997}, "sites": [["Nb", "4f", "1/3", "2/3", 0.071], ["Ru", "2a", 0, 0, 0], ["Al", "6h", 0.8315, 0.663, 0.25]], "relaxed_in": "r²SCAN", "starting_structure": "a calculated one from the Alexandria database"}, "values": {"sites": {"Ru": {"isomer_shift_mm_per_s": -0.12, "quadrupole_coupling_mm_per_s": 0.05, "Vzz_1e21_V_per_m2": 0.64, "asymmetry": 0, "Vzz_axis": "along c"}}}, "ground_state": {"method": "r²SCAN", "program": "dft", "energy_above_hull_meV_per_atom": 23, "magnetic_order": "none"}, "notes_on_the_results": {"notes": ["By Löwdin's projections, Ru's d orbitals hold 7.52 electrons, and dxy + dx²−y² − (dxz + dyz)/2 − dz² is −0.27, with z along the axis of Vzz. These counts move charge from anions to cations, so they compare only between sites with like neighbours, and to about 0.03 electron. A positive imbalance makes Vzz more positive, but uneven p orbitals, which aren't counted, often outweigh it."]}, "run_times": {"this_property": ["r²SCAN single point with electric field gradients (12 atoms, 1,152 k-points): 6 s on 16 vCPUs (AMD EPYC).", "r²SCAN single point with electric field gradients (12 atoms, 700 k-points): 11 s on 4 vCPUs (AMD EPYC).", "r²SCAN single point (12 atoms, 700 k-points): 14 s on 4 vCPUs (AMD EPYC).", "Together these used 3.3 vCPU-minutes."]}}